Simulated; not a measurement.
{"formula": "K3AgTe4", "space_group": "Immm", "property": "Bader charges", "method": {"name": "r²SCAN+rVV10, with Bader's analysis of the density", "program": "our DFT code", "known_error": "In our tests on over 100 crystals, our DFT code's and VASP's mean charges of an element differed by 0.01 e in the median, and by about 0.3 e at most, in perchlorates, where our DFT code's match a calculation with all the electrons."}, "notes": ["A Bader charge is not an oxidation state: in a salt it's usually smaller, and in an alloy it also counts how the atoms share the space.", "Our own script averages the atoms' charges, and gives any maximum of the density on a bond between two like atoms of a non-metal or metalloid to those atoms.", "Electrons between the atoms, as in an electride, count as an atom's unless the density has a maximum there.", "The values leave out spin–orbit coupling."], "values": {"mean_charges_e": {"K": 0.8, "Ag": 0.11, "Te": -0.63}, "mean_basin_volumes_Å3": {"K": 23.9, "Ag": 27.5, "Te": 50.4}}, "structure": {"cell": {"a": 5.326, "b": 6.359, "c": 18.198}, "sites": [["K", "2a", 0, 0, 0], ["K", "4j", 0.5, 0, 0.2987], ["Ag", "2c", 0.5, 0.5, 0], ["Te", "8l", 0, 0.2622, 0.3799]], "relaxed_in": "r²SCAN+rVV10", "starting_structure": "a calculated one from the Alexandria database"}, "ground_state": {"method": "r²SCAN+rVV10", "program": "our DFT code", "energy_above_hull_meV_per_atom": 96, "magnetic_order": "none"}, "notes_on_the_results": {"notes": ["The basins leave out 2% of the cell, where the density is under 0.001 electrons per bohr³."]}, "run_times": {"this_property": ["Our DFT code, r²SCAN+rVV10 single point with Bader charges (8 atoms, 288 k-points): 20 s on 16 vCPUs (Intel Xeon)."]}}